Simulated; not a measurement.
{"formula": "Y3CBi", "space_group": "Cmmm", "property": "optical response and colour of a metal", "method": {"name": "r²SCAN", "program": "dft", "known_error": "In our tests on 21 metals, its reflectance near 633 nm missed the measured one by 4 percentage points in the median, but by 19 to 28 in copper, TiN and AuAl₂, and in an earlier test by 38 in VN."}, "notes": ["The spectrum is that of independent particles, without local fields or spin–orbit coupling. The free electrons' damping isn't calculated, but taken as 0.1 eV. The transitions between bands are smeared by 0.1 eV, and their lifetimes, which would smooth peaks and dips, are left out.", "A reflectance is a flat surface's at normal incidence, and the colour is that of its mirror reflection in daylight. They and ε are means over polarisations. The film is free-standing and has that mean ε, and the sunlight is AM1.5G. The sphere is far smaller than the wavelength, and a value for a range is a mean over photon energy. The dip is the lowest clear local minimum from 390 to 750 nm, and its place is only rough.", "The lowest plasmon is taken as the first energy at which ε₁ rises through zero with an ε₂ under 2, or under 5 if that zero is sharp. The strongest peak of energy loss can lie far higher. Over 8 eV ε₁ often grazes zero, so the plasmon can be many eV wide, and another zero could have counted. Its energy hasn't been tested against measurement."], "values": {"unscreened_plasma_energy_of_free_electrons_eV": 2.78, "least_unscreened_plasma_energy_over_polarisations_eV": 2.28, "polarisation_of_plasmon_and_onset": "along c", "lowest_plasmon_eV": 14.74, "interband_onset_eV": null, "reflectance_percent": {"450 nm": 39, "550 nm": 38, "633 nm": 39, "650 nm": 39}, "permittivity_at_633_nm": {"ε1": 6.1, "ε2": 12}, "dip_in_reflectance": {"wavelength_nm": 520, "reflectance_percent": 37}, "interband_ε2": {"0.5 eV": 25, "0.75 eV": 22, "1 eV": 17, "1.25 eV": 12, "1.5 eV": 13, "2 eV": 12, "3 eV": 12, "5 eV": 7.8}, "colour_CIELAB": {"L*": 68, "a*": 2, "b*": -1, "C*": 3}, "sunlight_absorbed_by_an_opaque_piece_percent": 57, "daylight_through_a_10_nm_film_percent": 37, "width_of_hyperbolic_range_eV": 0.0, "absorption_of_a_small_sphere_in_water_um2_per_um3": {"400 to 700 nm": 14, "700 to 1350 nm": 7.8}, "mean_interband_ε2_from_800_to_2500_nm": 17}, "structure": {"cell": {"a": 6.846, "b": 14.604, "c": 4.866}, "sites": [["Y", "4e", 0.25, 0.25, 0], ["Y", "4g", 0.2371, 0, 0], ["Y", "4j", 0, 0.1299, 0.5], ["C", "4i", 0, 0.128, 0], ["Bi", "4j", 0, 0.3638, 0.5]], "relaxed_in": "r²SCAN", "starting_structure": "a calculated one from the Open Quantum Materials Database"}, "ground_state": {"method": "r²SCAN", "program": "dft", "energy_above_hull_meV_per_atom": 0, "magnetic_order": "none"}, "notes_on_the_results": {"notes": ["The free electrons' plasma energy is 2.78 eV (2.9 along a, 2.3 along b and 3.1 along c). The plasmon is given for light polarised along c, where the crystal conducts best. That polarisation's ε₁ first rises through zero at 1.07 eV, but with an ε₂ of 12 that is too damped to count as a plasmon. The lowest zero that is sharp, or has little loss, is the plasmon at 14.74 eV.", "Up to 8 eV, the mean ε₂ of the transitions between bands has a local peak of 13 at 3.8 eV. For light polarised along c, the ε₂ of the transitions between bands is already over 1 at 0.3 eV, the lowest energy that is looked at, so no onset is given. A clear window, in which it stays under 1 just above the plasmon, is looked for only where the plasmon lies under 5 eV.", "At 633 nm, depending on the polarisation, it reflects 38% along a, 39% along b and 41% along c, a contrast of 3 points.", "The absorption of a small sphere of it in water has no strong, clear peak between 0.5 and 5 eV, but rises to 67 μm² per μm³ by 5 eV. The sphere's plasmon needs ε₁ near −3.5 and a small ε₂.", "From 0.64 eV to 1.18 eV, ε₁ is negative for one polarisation and positive for another, and that is the widest of several such stretches. But to count as hyperbolic it has to be larger in size than ε₂ in both, and no such range is 0.05 eV wide. Within that stretch it comes nearest at 1.08 eV, where ε is 2.6 + 15i along a, −2.5 + 17i along b and 0.35 + 12i along c."]}, "run_times": {"this_property": ["r²SCAN single point with independent-particle optics (10 atoms, 280 k-points, 140-point k-mesh for the optics, 153 bands, k·p interpolation between the k-points): 1.7 min on 4 vCPUs (AMD EPYC)."]}}